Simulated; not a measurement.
{"material": "WSSe (S–W–Se from the bottom) on MoSSe (S–Mo–Se from the bottom), antiparallel", "series": ["One layer on MoSSe (S–Mo–Se from the bottom), antiparallel, on a common lattice: the upper layer changes", "WSSe (S–W–Se from the bottom) on one layer, antiparallel, on a common lattice: the lower layer changes"], "method": "Plane-wave PAW DFT in VASP, with static nuclei and a dipole correction, for a free-standing stack. It's relaxed in r²SCAN+rVV10 at 380 eV and 12×12 k-points, and again in each of rev-vdW-DF2, optB86b-vdW and LDA, on that method's own lattice. The layers are strained to one lattice, at which their tensions cancel, so there is no moiré. HSE06-D3(BJ) gives single points on the r²SCAN+rVV10 structures, at 350 eV and 9×9 k-points. Levels are generalised Kohn–Sham ones, on the mesh and the lines of symmetry, or for HSE06 on its mesh and at the main method's edges and valleys. Spin–orbit coupling is left out unless it's named, and starts with spin were tried in r²SCAN+rVV10. Each layer's type of structure is assumed, and it may never have been made in that form. The whole upper layer is shifted along the cell's long diagonal, and at each shift only its mean place in the plane is held. Each stacking keeps its symmetry, which in the hollows is threefold. Barriers and stresses are read from a Fourier series through those energies and slopes. Real bilayers switch by moving their walls, so the barrier gives no coercive field. The FFT grids are set by hand, so that compared runs share them, and VASP warns wherever one is under its accurate size.", "definitions": "In the eclipsed stacking the facing anions lie over each other, and the hollow ones are a third and two thirds of the cell's long diagonal from it. A stacking's letters are its planes' sites from the bottom, with capitals for the anions and a space between layers. Two layers are parallel if the sites run the same way from the first plane of each to its second. The binding energy is against the layers alone on the same lattice, per area of one interface, and a spacing is between the facing planes of atoms. The potential's step is the electrostatic potential in the vacuum above less that below, and so is positive where the dipole points up. An electron's vacuum level is that much higher below than above. The polarisation is the dipole per area, which is ε₀ times the step. The moved electrons are those that cross the middle of a gap as the layers are put together.", "known_errors": ["Against measurements, r²SCAN+rVV10's mean absolute error, as a share of their mean, is 16% for the steps of BN's and four dichalcogenides' parallel stacks of 2 to 6 layers (chiefly Wang et al., arXiv:2108.07659, and Cao et al., arXiv:2407.20303; 14 values, mostly too low; 18% in changes between like cases, with 13 of 16 the right way; mark met); 2.8% for a BN bilayer's steps up to 1.7 GPa (arXiv:2609.30491; 5 values, mostly too high; 13% in changes between like cases, with 10 of 10 the right way; mark met); 6% for the splittings at K between the layers of WSe₂ (2 values; 36% in changes between like cases, with 1 of 1 the right way; mark met); 7% for bilayers' shear modes (10 values, mostly too low; 29% in changes between like cases, with 4 of 4 the right way; mark met); 6% for their breathing modes (7 values, mostly too low; 48% in changes between like cases, with 5 of 5 the right way; mark met); 51% for a shear wall's width in WS₂ (Weston et al., arXiv:1911.12664, who don't define it; 1 value, too high; mark missed); 0.3% for hexagonal layers' lattice constants, against their bulk crystals' (11 values, mostly too high; 2.2% in changes between like cases, with 53 of 53 the right way; mark met); 1.6% for the distances between layers' middles, against their bulk crystals' (13 values, mostly too high; 3.4% in changes between like cases, with 67 of 67 the right way; mark met). The marks are our own, and were set beforehand.", "Barriers and binding energies weren't checked against measurements. In an early sample of these bilayers, the bridge's energy differs from the RPA's by 6% (40 cases, and 30% at worst) in r²SCAN+rVV10, and by 77% (40 cases, mostly above, and 124% at worst) in HSE06-D3(BJ). Neither the RPA nor HSE06-D3(BJ) has its own spacings, on which that energy depends steeply.", "The LDA has no long-range dispersion. Its binding energies in an early sample of bilayers differ from r²SCAN+rVV10's by 34% (144 cases, mostly below, and 50% at worst).", "In an early sample, Quantum ESPRESSO differs from VASP by 7% (47 cases, mostly below, and at worst −9.9 against +1.9 mV) in the step, and 11% (56 cases, mostly below, and 18% at worst) in the bridge's energy. Each such percentage is the sum of the differences' sizes over the sum of the values'. A later case can differ by more than the sample's worst.", "A Janus layer's own step differs between the codes through Quantum ESPRESSO's potentials, which were made for PBE. In one MoSSe layer its step is 11% under VASP's with PseudoDojo's and 5% over with SG15's, while harder potentials move VASP's by under 2%.", "Band edges and gaps weren't checked against measurements. These methods' gaps, HSE06's included, are usually under a free layer's quasiparticle gap."], "layers_from_the_bottom": [{"layer": "MoSSe (S–Mo–Se from the bottom)", "structure": "trigonal prismatic (H)", "r²SCAN+rVV10": {"own_lattice_constant_A": 3.236, "strain_percent": 0.02, "size_of_its_own_step_V": 0.741}}, {"layer": "WSSe (S–W–Se from the bottom)", "structure": "trigonal prismatic (H)", "r²SCAN+rVV10": {"own_lattice_constant_A": 3.237, "strain_percent": -0.02, "size_of_its_own_step_V": 0.716}}], "symmetry": "The two hollow stackings aren't related by symmetry, so they can differ in energy, and their dipoles needn't be opposite.", "lattice_constant_A": {"r²SCAN+rVV10": 3.236, "rev-vdW-DF2": 3.231, "optB86b-vdW": 3.229, "LDA": 3.186}, "binding_energy_in_the_lower_hollow_meV_per_A2": {"r²SCAN+rVV10": 21.8, "LDA": 13.21}, "stackings": {"first hollow": {"sites": "AbA BaB", "spacing_A": {"r²SCAN+rVV10": 3.2, "rev-vdW-DF2": 3.116, "optB86b-vdW": 3.133, "LDA": 3.002}, "potential's_step_mV": {"r²SCAN+rVV10": 1417.1, "rev-vdW-DF2": 1415.6, "optB86b-vdW": 1425.4, "LDA": 1355.3, "HSE06-D3(BJ)": 1499.9}, "upward_force_left_on_the_upper_layer_eV_per_A_per_cell": {"HSE06-D3(BJ)": -0.144}, "electrons_moved_up_1e12_per_cm2": {"r²SCAN+rVV10": [1.28]}, "shear_mode_of_rigid_layers_per_cm": {"r²SCAN+rVV10": 17.3, "rev-vdW-DF2": 18.2, "optB86b-vdW": 17.7, "LDA": 20.4}, "breathing_mode_of_rigid_layers_per_cm": {"r²SCAN+rVV10": 30.7, "rev-vdW-DF2": 31.7, "optB86b-vdW": 30.9, "LDA": 32.6}, "gap_eV": {"r²SCAN+rVV10": 1.202, "rev-vdW-DF2": 1.097, "rev-vdW-DF2 with spin–orbit coupling": 0.98, "optB86b-vdW": 1.117, "LDA": 1.063, "HSE06": 1.58}, "valence_and_conduction_edges_against_the_vacuum_above_eV": {"r²SCAN+rVV10": [-4.665, -3.463], "rev-vdW-DF2": [-4.689, -3.592], "rev-vdW-DF2 with spin–orbit coupling": [-4.676, -3.696], "optB86b-vdW": [-4.647, -3.531], "LDA": [-4.698, -3.635], "HSE06": [-4.838, -3.258]}, "their_places": {"r²SCAN+rVV10": ["Γ, with 78% and 22% on the layers from the bottom", "K, with 0% and 100% on the layers from the bottom"], "rev-vdW-DF2 with spin–orbit coupling": ["Γ, with 74% and 26% on the layers from the bottom", "0.55 of the way from Γ to K, with 15% and 85% on the layers from the bottom"], "HSE06": ["Γ, with 77% and 23% on the layers from the bottom", "K, with 0% and 100% on the layers from the bottom"]}}, "second hollow": {"sites": "AbA CbC", "energy_over_the_first_hollow_meV_per_cell": {"r²SCAN+rVV10": 18.42, "optB86b-vdW": 19.69, "LDA": 31.13, "HSE06-D3(BJ)": 26.59}, "spacing_A": {"r²SCAN+rVV10": 3.281, "rev-vdW-DF2": 3.196, "optB86b-vdW": 3.214, "LDA": 3.13}, "potential's_step_mV": {"r²SCAN+rVV10": 1401.2, "rev-vdW-DF2": 1396.9, "optB86b-vdW": 1408.3, "LDA": 1334.8, "HSE06-D3(BJ)": 1486.1}, "upward_force_left_on_the_upper_layer_eV_per_A_per_cell": {"HSE06-D3(BJ)": -0.133}, "electrons_moved_up_1e12_per_cm2": {"r²SCAN+rVV10": [1.8]}, "shear_mode_of_rigid_layers_per_cm": {"r²SCAN+rVV10": 12.4, "rev-vdW-DF2": 12.9, "optB86b-vdW": 12.6, "LDA": 12.1}, "breathing_mode_of_rigid_layers_per_cm": {"r²SCAN+rVV10": 27.1, "rev-vdW-DF2": 27.7, "optB86b-vdW": 27.3, "LDA": 25.5}, "gap_eV": {"r²SCAN+rVV10": 1.23, "rev-vdW-DF2": 1.158, "rev-vdW-DF2 with spin–orbit coupling": 1.042, "optB86b-vdW": 1.176, "LDA": 1.167, "HSE06": 1.609}, "valence_and_conduction_edges_against_the_vacuum_above_eV": {"r²SCAN+rVV10": [-4.695, -3.466], "rev-vdW-DF2": [-4.723, -3.565], "rev-vdW-DF2 with spin–orbit coupling": [-4.709, -3.667], "optB86b-vdW": [-4.68, -3.504], "LDA": [-4.766, -3.598], "HSE06": [-4.868, -3.26]}, "their_places": {"r²SCAN+rVV10": ["Γ, with 78% and 22% on the layers from the bottom", "K, with 0% and 100% on the layers from the bottom"], "rev-vdW-DF2 with spin–orbit coupling": ["Γ, with 75% and 25% on the layers from the bottom", "0.55 of the way from Γ to K, with 13% and 87% on the layers from the bottom"], "HSE06": ["Γ, with 78% and 22% on the layers from the bottom", "K, with 0% and 100% on the layers from the bottom"]}}, "bridge": {"sites": "midway between the hollows", "energy_over_the_first_hollow_meV_per_cell": {"r²SCAN+rVV10": 21.07, "LDA": 29.4, "HSE06-D3(BJ)": 34.95}, "spacing_A": {"r²SCAN+rVV10": 3.327, "LDA": 3.174}, "potential's_step_mV": {"r²SCAN+rVV10": 1411.7, "LDA": 1350.0, "HSE06-D3(BJ)": 1495.5}, "upward_force_left_on_the_upper_layer_eV_per_A_per_cell": {"HSE06-D3(BJ)": -0.131}}, "eclipsed": {"sites": "AbA AcA", "energy_over_the_first_hollow_meV_per_cell": {"r²SCAN+rVV10": 69.18, "optB86b-vdW": 68.88, "LDA": 69.79, "HSE06-D3(BJ)": 124.78}, "spacing_A": {"r²SCAN+rVV10": 3.767, "rev-vdW-DF2": 3.681, "optB86b-vdW": 3.688, "LDA": 3.682}, "potential's_step_mV": {"r²SCAN+rVV10": 1427.3, "rev-vdW-DF2": 1431.5, "optB86b-vdW": 1442.4, "LDA": 1377.2, "HSE06-D3(BJ)": 1509.3}, "upward_force_left_on_the_upper_layer_eV_per_A_per_cell": {"HSE06-D3(BJ)": -0.111}}}, "sliding_between_the_hollows": {"change_in_the_step_from_the_first_to_the_second_mV": {"r²SCAN+rVV10": -15.9, "rev-vdW-DF2": -18.7, "optB86b-vdW": -17.1, "LDA": -20.5, "HSE06-D3(BJ)": -13.7}, "half_the_change_in_polarisation_pC_per_m": {"r²SCAN+rVV10": 0.071, "rev-vdW-DF2": 0.083, "optB86b-vdW": 0.076, "LDA": 0.091, "HSE06-D3(BJ)": 0.061}, "methods_agree_on_that_change's_sign": "yes", "methods_agree_on_the_lower_hollow": "yes", "barrier_from_the_lower_hollow_meV_per_cell": {"r²SCAN+rVV10": 22.9, "LDA": 33.84}, "barrier_from_the_lower_hollow_meV_per_A2": {"r²SCAN+rVV10": 2.525, "LDA": 3.849}, "barrier_from_the_higher_hollow_meV_per_cell": {"r²SCAN+rVV10": 4.49, "LDA": 2.72}, "largest_shear_stress_out_of_the_lower_hollow_MPa": {"r²SCAN+rVV10": 548.0, "optB86b-vdW": 579.0, "LDA": 788.0}}, "r²SCAN+rVV10_along_the_long_diagonal": {"shift_from_the_eclipsed_stacking_A": [0.0, 0.934, 1.868, 2.335, 2.803, 3.27, 3.737, 4.671], "energy_meV_per_cell": [69.18, 43.91, 0.0, 9.69, 21.07, 22.06, 18.42, 47.67], "spacing_A": [3.767, 3.526, 3.2, 3.261, 3.327, 3.318, 3.281, 3.549], "potential's_step_mV": [1427.3, 1420.6, 1417.1, 1416.4, 1411.7, 1405.3, 1401.2, 1417.0]}, "r²SCAN+rVV10_structure_in_the_first_hollow": {"cell_A": [[2.8026, -1.6181, 0.0], [2.8026, 1.6181, 0.0], [0.0, 0.0, 24.0]], "fractional_positions": {"S": "0.0000 0.0000 0.2989; 0.3333 0.3333 0.5664", "Mo": "0.3333 0.3333 0.3624", "Se": "0.0000 0.0000 0.4331; 0.3333 0.3333 0.7011", "W": "0.0000 0.0000 0.6303"}}, "run_times": ["r²SCAN+rVV10 relaxation in VASP, 15 runs (3 to 6 atoms): 67 to 364 s each on 8 vCPUs (AMD EPYC, Intel Xeon).", "r²SCAN+rVV10 relaxation in VASP, 6 runs (6 atoms): 176 to 533 s each on 16 vCPUs (AMD EPYC, Intel Xeon).", "r²SCAN+rVV10 single point and bands in VASP, 2 runs (6 atoms): 106 to 166 s each on 16 vCPUs (AMD EPYC).", "r²SCAN+rVV10 single points in VASP, 2 runs (6 atoms): 557 to 659 s each on 8 vCPUs (AMD EPYC).", "rev-vdW-DF2 relaxation in VASP, 18 runs (3 to 6 atoms): 28 to 392 s each on 8 vCPUs (AMD EPYC, Intel Xeon).", "rev-vdW-DF2 single point and bands in VASP, 2 runs (6 atoms): 83 to 87 s each on 8 vCPUs (AMD EPYC).", "rev-vdW-DF2 single point and bands with spin–orbit coupling in VASP, 2 runs (6 atoms): 413 to 476 s each on 16 vCPUs (AMD EPYC, Intel Xeon).", "rev-vdW-DF2 single points in VASP, 2 runs (6 atoms): 222 to 246 s each on 8 vCPUs (AMD EPYC).", "optB86b-vdW relaxation in VASP, 18 runs (3 to 6 atoms): 32 to 436 s each on 8 vCPUs (AMD EPYC, Intel Xeon).", "optB86b-vdW single point and bands in VASP, 2 runs (6 atoms): 86 to 101 s each on 8 vCPUs (AMD EPYC).", "optB86b-vdW single points in VASP, 2 runs (6 atoms): 209 to 247 s each on 8 vCPUs (AMD EPYC).", "LDA relaxation in VASP, 18 runs (3 to 6 atoms): 14 to 357 s each on 8 vCPUs (AMD EPYC, Intel Xeon).", "LDA single point and bands in VASP, 2 runs (6 atoms): 79 to 118 s each on 8 vCPUs (AMD EPYC, Intel Xeon).", "LDA single points in VASP, 2 runs (6 atoms): 163 to 244 s each on 8 vCPUs (AMD EPYC).", "HSE06-D3(BJ) single point in VASP, 4 runs (6 atoms): 625 to 1,836 s each on 32 vCPUs (AMD EPYC, Intel Xeon).", "r²SCAN+rVV10 single points with spin in VASP, 2 runs (6 atoms): 401 to 509 s each on 8 vCPUs (AMD EPYC, Intel Xeon).", "r²SCAN+rVV10 single points of the layers, together and alone, in VASP, 2 runs (6 atoms): 278 to 353 s each on 8 vCPUs (AMD EPYC, Intel Xeon)."]}